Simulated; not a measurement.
{"material": "amorphous Ho₀.₅Sr₀.₅O₁.₀₇N₀.₁₂ on GaN", "family": "amorphous insulators on GaN and silicon carbide", "design": {"channel": "GaN", "host": "Sr", "guest": "Ho", "share": 0.5, "nitrogen": 0.1}, "what": "one periodic stack of amorphous Ho₀.₅Sr₀.₅O₁.₀₇N₀.₁₂ and GaN(0001), with two interfaces", "formula": "Ga120Ho24Sr24H18N126O60", "method": "Quenched from the melt with the learned potential PET-MAD, and partly relaxed in r²SCAN (our DFT code) with the channel's inner planes held. The barriers use this stack's line-up, HSE06 edges for the channel, and dielectric-dependent PBE0 edges for the vibrating glass. The channel is two mirrored halves, whose backs are capped with hydrogen and face each other across a gap.", "check_against_measurements": {"summary": "Barriers for holes were compared with 18 photoemission values from three groups, mostly of simple oxides on GaN. A change of insulator within one group's values was 0.63 eV off, against 1.03 eV for predicting no change, but among the metal oxides alone it was hardly better than predicting no change. Barriers for electrons failed the same check (1.6 eV off, no better than no change), and oxynitrides, the interface's own dipole and the other properties are unchecked.", "properties": {"barrier for holes": {"bar": "missed, with an error in a change of 0.63 eV, where 0.5 was allowed and predicting no change gives 1.03", "least_change_taken_as_resolved": "0.65 eV"}}, "failed": {"barrier for electrons": "an error in a change of 1.63 eV, against a bar of 0.50 and 1.60 for predicting no change"}}, "known_limit": "Against 12 measured cases on GaN and SiC, ten of this method's conduction edges were within about 0.8 eV, as often high as low. MgO's was about 3 eV too low, and that of an oxide of Al and Ti 1.5 eV too high. So a change in the barrier for electrons between insulators was no better than predicting none. Where our DFT code holds a lanthanide's 4f shell in the core, it uses pslibrary's PAW files with an added f projector. That projector was set by agreement with VASP, so a repeat in VASP isn't wholly independent.", "caveats": ["The learned potential treated Ho as Y. DFT has Ho with its 4f shell in the core, so the edges leave out any 4f levels.", "By our own rule, a cell is partly crystallised if its cations' strongest Bragg peak is over half a perfect crystal's. Glassy ones have 0.15 to 0.4 of it, and some lie between.", "The hybrid's gaps of these glasses can miss those of real films by about 2 eV either way. Silica's is 9.9 eV against a measured 8.9 (Afanas'ev and Stesmans, 2000), and MgO's barriers on GaN are 2.3 eV for holes and 0.1 for electrons, against a measured 1.2 and 2.8 (Supardan and colleagues, 2019)."], "quench_ps": 13.8, "partly_crystallised": false, "strongest_bragg_peak_of_the_cations": 0.406, "barriers_ev": {"electrons": 1.776, "holes": -1.253}, "r2scan_gap_at_one_k_point_ev": 0.5, "largest_force_left_ev_angstrom": 0.373, "structure_from_learned_potential": {"lattice_angstrom": [[9.567, 5.524, 0.0], [-9.567, 5.524, 0.0], [0.0, 0.0, 49.646]], "sites_fractional": [["Ga", 0.9922, 0.4941, 0.5694], ["Ga", 0.1637, 0.8311, 0.5683], ["Ga", 0.0007, 0.0041, 0.5537], ["Ga", 0.1663, 0.3405, 0.5667], ["Ga", 0.3455, 0.6702, 0.5704], ["Ga", 0.3205, 0.1576, 0.5674], ["Ga", 0.5007, 0.493, 0.5679], ["Ga", 0.6681, 0.8372, 0.5651], ["Ga", 0.4987, 0.0077, 0.5681], ["Ga", 0.6626, 0.3282, 0.5578], ["Ga", 0.8287, 0.667, 0.5576], ["Ga", 0.8389, 0.1674, 0.5652], ["N", 0.1661, 0.6623, 0.5565], ["N", 0.3268, 0.9962, 0.553], ["N", 0.1663, 0.1736, 0.5511], ["N", 0.3396, 0.5022, 0.5539], ["N", 0.5019, 0.8404, 0.5535], ["N", 0.492, 0.3241, 0.5527], ["N", 0.6611, 0.6648, 0.5523], ["N", 0.8316, 0.9999, 0.5499], ["N", 0.6714, 0.1664, 0.5515], ["N", 0.8306, 0.5005, 0.5519], ["N", 0.9985, 0.8325, 0.5516], ["N", 0.9992, 0.337, 0.5524], ["Ga", 0.1677, 0.6655, 0.5152], ["Ga", 0.3331, 0.9996, 0.5138], ["Ga", 0.1709, 0.172, 0.5117], ["Ga", 0.3342, 0.5016, 0.5142], ["Ga", 0.4984, 0.8338, 0.514], ["Ga", 0.4968, 0.3324, 0.5126], ["Ga", 0.663, 0.6662, 0.5122], ["Ga", 0.8298, 0.0, 0.5109], ["Ga", 0.6666, 0.1636, 0.5121], ["Ga", 0.8353, 0.4992, 0.5114], ["Ga", 0.0023, 0.8323, 0.5108], ["Ga", 0.0004, 0.3341, 0.5134], ["N", 0.0, 0.5, 0.5], ["N", 0.1667, 0.8333, 0.5], ["N", 0.0, 0.0, 0.5], ["N", 0.1667, 0.3333, 0.5], ["N", 0.3333, 0.6667, 0.5], ["N", 0.3333, 0.1667, 0.5], ["N", 0.5, 0.5, 0.5], ["N", 0.6667, 0.8333, 0.5], ["N", 0.5, 0.0, 0.5], ["N", 0.6667, 0.3333, 0.5], ["N", 0.8333, 0.6667, 0.5], ["N", 0.8333, 0.1667, 0.5], ["Ga", 0.0, 0.5, 0.4605], ["Ga", 0.1667, 0.8333, 0.4605], ["Ga", 0.0, 0.0, 0.4605], ["Ga", 0.1667, 0.3333, 0.4605], ["Ga", 0.3333, 0.6667, 0.4605], ["Ga", 0.3333, 0.1667, 0.4605], ["Ga", 0.5, 0.5, 0.4605], ["Ga", 0.6667, 0.8333, 0.4605], ["Ga", 0.5, 0.0, 0.4605], ["Ga", 0.6667, 0.3333, 0.4605], ["Ga", 0.8333, 0.6667, 0.4605], ["Ga", 0.8333, 0.1667, 0.4605], ["N", 0.1667, 0.6667, 0.4476], ["N", 0.3333, 1.0, 0.4476], ["N", 0.1667, 0.1667, 0.4476], ["N", 0.3333, 0.5, 0.4476], ["N", 0.5, 0.8333, 0.4476], ["N", 0.5, 0.3333, 0.4476], ["N", 0.6667, 0.6667, 0.4476], ["N", 0.8333, 1.0, 0.4476], ["N", 0.6667, 0.1667, 0.4476], ["N", 0.8333, 0.5, 0.4476], ["N", 0.0, 0.8333, 0.4476], ["N", 1.0, 0.3333, 0.4476], ["Ga", 0.1667, 0.6667, 0.4082], ["Ga", 0.3333, 1.0, 0.4082], ["Ga", 0.1667, 0.1667, 0.4082], ["Ga", 0.3333, 0.5, 0.4082], ["Ga", 0.5, 0.8333, 0.4082], ["Ga", 0.5, 0.3333, 0.4082], ["Ga", 0.6667, 0.6667, 0.4082], ["Ga", 0.8333, 1.0, 0.4082], ["Ga", 0.6667, 0.1667, 0.4082], ["Ga", 0.8333, 0.5, 0.4082], ["Ga", 0.0, 0.8333, 0.4082], ["Ga", 1.0, 0.3333, 0.4082], ["N", 0.0, 0.5, 0.3953], ["N", 0.1667, 0.8333, 0.3953], ["N", 0.0, 0.0, 0.3953], ["N", 0.1667, 0.3333, 0.3953], ["N", 0.3333, 0.6667, 0.3953], ["N", 0.3333, 0.1667, 0.3953], ["N", 0.5, 0.5, 0.3953], ["N", 0.6667, 0.8333, 0.3953], ["N", 0.5, 0.0, 0.3953], ["N", 0.6667, 0.3333, 0.3953], ["N", 0.8333, 0.6667, 0.3953], ["N", 0.8333, 0.1667, 0.3953], ["Ga", 0.0, 0.5, 0.3559], ["Ga", 0.1667, 0.8333, 0.3559], ["Ga", 0.0, 0.0, 0.3559], ["Ga", 0.1667, 0.3333, 0.3559], ["Ga", 0.3333, 0.6667, 0.3559], ["Ga", 0.3333, 0.1667, 0.3559], ["Ga", 0.5, 0.5, 0.3559], ["Ga", 0.6667, 0.8333, 0.3559], ["Ga", 0.5, 0.0, 0.3559], ["Ga", 0.6667, 0.3333, 0.3559], ["Ga", 0.8333, 0.6667, 0.3559], ["Ga", 0.8333, 0.1667, 0.3559], ["N", 0.1667, 0.6667, 0.343], ["N", 0.3333, 1.0, 0.343], ["N", 0.1667, 0.1667, 0.343], ["N", 0.3333, 0.5, 0.343], ["N", 0.5, 0.8333, 0.343], ["N", 0.5, 0.3333, 0.343], ["N", 0.6667, 0.6667, 0.343], ["N", 0.8333, 1.0, 0.343], ["N", 0.6667, 0.1667, 0.343], ["N", 0.8333, 0.5, 0.343], ["N", 0.0, 0.8333, 0.343], ["N", 1.0, 0.3333, 0.343], ["H", 0.3333, 1.0, 0.3225], ["H", 0.1667, 0.1667, 0.3225], ["H", 0.3333, 0.5, 0.3225], ["H", 0.5, 0.8333, 0.3225], ["H", 0.6667, 0.6667, 0.3225], ["H", 0.6667, 0.1667, 0.3225], ["H", 0.8333, 0.5, 0.3225], ["H", 0.0, 0.8333, 0.3225], ["H", 1.0, 0.3333, 0.3225], ["Ga", 0.0151, 0.4941, 0.9993], ["Ga", 0.1573, 0.8162, 0.9988], ["Ga", 0.009, 0.0043, 0.9973], ["Ga", 0.1603, 0.3527, 0.0], ["Ga", 0.3461, 0.6751, 0.9992], ["Ga", 0.3355, 0.1692, 0.0063], ["Ga", 0.4901, 0.4854, 0.9976], ["Ga", 0.6716, 0.8313, 0.9987], ["Ga", 0.4972, 0.0125, 0.9996], ["Ga", 0.6842, 0.3404, 0.999], ["Ga", 0.8333, 0.6664, 0.0096], ["Ga", 0.8247, 0.1537, 0.0002], ["N", 0.1744, 0.6634, 0.0134], ["N", 0.3211, 0.9934, 0.0127], ["N", 0.1704, 0.1796, 0.0107], ["N", 0.3364, 0.5035, 0.0127], ["N", 0.51, 0.8463, 0.012], ["N", 0.5092, 0.3315, 0.0127], ["N", 0.6589, 0.6566, 0.0122], ["N", 0.8397, 0.9941, 0.0126], ["N", 0.6669, 0.1693, 0.0133], ["N", 0.8494, 0.5062, 0.0137], ["N", 0.0021, 0.8364, 0.0129], ["N", 0.9865, 0.3203, 0.0149], ["Ga", 0.1677, 0.6657, 0.0523], ["Ga", 0.3323, 0.9974, 0.0528], ["Ga", 0.165, 0.1685, 0.0523], ["Ga", 0.3336, 0.5008, 0.0521], ["Ga", 0.5013, 0.8353, 0.0516], ["Ga", 0.5033, 0.3353, 0.0527], ["Ga", 0.6627, 0.6658, 0.0529], ["Ga", 0.8341, 0.9994, 0.0518], ["Ga", 0.667, 0.1668, 0.0523], ["Ga", 0.8356, 0.4978, 0.0534], ["Ga", 0.0034, 0.8369, 0.053], ["Ga", 0.9978, 0.3315, 0.0532], ["N", 0.0, 0.5, 0.0652], ["N", 0.1667, 0.8333, 0.0652], ["N", 0.0, 0.0, 0.0652], ["N", 0.1667, 0.3333, 0.0652], ["N", 0.3333, 0.6667, 0.0652], ["N", 0.3333, 0.1667, 0.0652], ["N", 0.5, 0.5, 0.0652], ["N", 0.6667, 0.8333, 0.0652], ["N", 0.5, 0.0, 0.0652], ["N", 0.6667, 0.3333, 0.0652], ["N", 0.8333, 0.6667, 0.0652], ["N", 0.8333, 0.1667, 0.0652], ["Ga", 0.0, 0.5, 0.1046], ["Ga", 0.1667, 0.8333, 0.1046], ["Ga", 0.0, 0.0, 0.1046], ["Ga", 0.1667, 0.3333, 0.1046], ["Ga", 0.3333, 0.6667, 0.1046], ["Ga", 0.3333, 0.1667, 0.1046], ["Ga", 0.5, 0.5, 0.1046], ["Ga", 0.6667, 0.8333, 0.1046], ["Ga", 0.5, 0.0, 0.1046], ["Ga", 0.6667, 0.3333, 0.1046], ["Ga", 0.8333, 0.6667, 0.1046], ["Ga", 0.8333, 0.1667, 0.1046], ["N", 0.1667, 0.6667, 0.1175], ["N", 0.3333, 1.0, 0.1175], ["N", 0.1667, 0.1667, 0.1175], ["N", 0.3333, 0.5, 0.1175], ["N", 0.5, 0.8333, 0.1175], ["N", 0.5, 0.3333, 0.1175], ["N", 0.6667, 0.6667, 0.1175], ["N", 0.8333, 1.0, 0.1175], ["N", 0.6667, 0.1667, 0.1175], ["N", 0.8333, 0.5, 0.1175], ["N", 0.0, 0.8333, 0.1175], ["N", 1.0, 0.3333, 0.1175], ["Ga", 0.1667, 0.6667, 0.1569], ["Ga", 0.3333, 1.0, 0.1569], ["Ga", 0.1667, 0.1667, 0.1569], ["Ga", 0.3333, 0.5, 0.1569], ["Ga", 0.5, 0.8333, 0.1569], ["Ga", 0.5, 0.3333, 0.1569], ["Ga", 0.6667, 0.6667, 0.1569], ["Ga", 0.8333, 1.0, 0.1569], ["Ga", 0.6667, 0.1667, 0.1569], ["Ga", 0.8333, 0.5, 0.1569], ["Ga", 0.0, 0.8333, 0.1569], ["Ga", 1.0, 0.3333, 0.1569], ["N", 0.0, 0.5, 0.1698], ["N", 0.1667, 0.8333, 0.1698], ["N", 0.0, 0.0, 0.1698], ["N", 0.1667, 0.3333, 0.1698], ["N", 0.3333, 0.6667, 0.1698], ["N", 0.3333, 0.1667, 0.1698], ["N", 0.5, 0.5, 0.1698], ["N", 0.6667, 0.8333, 0.1698], ["N", 0.5, 0.0, 0.1698], ["N", 0.6667, 0.3333, 0.1698], ["N", 0.8333, 0.6667, 0.1698], ["N", 0.8333, 0.1667, 0.1698], ["Ga", 0.0, 0.5, 0.2093], ["Ga", 0.1667, 0.8333, 0.2093], ["Ga", 0.0, 0.0, 0.2093], ["Ga", 0.1667, 0.3333, 0.2093], ["Ga", 0.3333, 0.6667, 0.2093], ["Ga", 0.3333, 0.1667, 0.2093], ["Ga", 0.5, 0.5, 0.2093], ["Ga", 0.6667, 0.8333, 0.2093], ["Ga", 0.5, 0.0, 0.2093], ["Ga", 0.6667, 0.3333, 0.2093], ["Ga", 0.8333, 0.6667, 0.2093], ["Ga", 0.8333, 0.1667, 0.2093], ["N", 0.1667, 0.6667, 0.2222], ["N", 0.3333, 1.0, 0.2222], ["N", 0.1667, 0.1667, 0.2222], ["N", 0.3333, 0.5, 0.2222], ["N", 0.5, 0.8333, 0.2222], ["N", 0.5, 0.3333, 0.2222], ["N", 0.6667, 0.6667, 0.2222], ["N", 0.8333, 1.0, 0.2222], ["N", 0.6667, 0.1667, 0.2222], ["N", 0.8333, 0.5, 0.2222], ["N", 0.0, 0.8333, 0.2222], ["N", 1.0, 0.3333, 0.2222], ["H", 0.3333, 1.0, 0.2427], ["H", 0.1667, 0.1667, 0.2427], ["H", 0.3333, 0.5, 0.2427], ["H", 0.5, 0.8333, 0.2427], ["H", 0.6667, 0.6667, 0.2427], ["H", 0.6667, 0.1667, 0.2427], ["H", 0.8333, 0.5, 0.2427], ["H", 0.0, 0.8333, 0.2427], ["H", 1.0, 0.3333, 0.2427], ["Ho", 0.5904, 0.6137, 0.7561], ["O", 0.5437, 0.4775, 0.6032], ["Sr", 0.8697, 0.6268, 0.944], ["O", 0.4074, 0.6909, 0.6054], ["O", 0.3446, 0.1735, 0.9115], ["Ho", 0.8148, 0.701, 0.6832], ["Ho", 0.8394, 0.5908, 0.7945], ["O", 0.4448, 0.4252, 0.9628], ["O", 0.3476, 0.9318, 0.8483], ["O", 0.6001, 0.8474, 0.6565], ["O", 0.6871, 0.0588, 0.8428], ["O", 0.0877, 0.9946, 0.7452], ["Sr", 0.5158, 0.0688, 0.8822], ["O", 0.4562, 0.7381, 0.829], ["O", 0.6359, 0.2665, 0.7223], ["Sr", 0.5304, 0.6219, 0.9317], ["Sr", 0.8992, 0.9575, 0.8109], ["O", 0.6824, 0.5557, 0.9125], ["O", 0.6337, 0.6129, 0.7135], ["O", 0.7266, 0.4741, 0.6671], ["O", 0.2313, 0.4266, 0.7799], ["O", 0.108, 0.5461, 0.7272], ["Sr", 0.1621, 0.3614, 0.871], ["Sr", 0.1544, 0.7231, 0.8282], ["O", 0.355, 0.8395, 0.9171], ["Ho", 0.3229, 0.0037, 0.6273], ["O", 0.4512, 0.5443, 0.6582], ["Sr", 0.3948, 0.7134, 0.875], ["O", 0.5786, 0.4659, 0.7869], ["O", 0.0354, 0.1669, 0.6534], ["O", 0.7164, 0.8548, 0.6006], ["Ho", 0.8586, 0.9981, 0.9376], ["Sr", 0.8225, 0.2374, 0.7524], ["Ho", 0.9871, 0.318, 0.6294], ["O", 0.3888, 0.4306, 0.8555], ["Ho", 0.1828, 0.222, 0.7611], ["O", 0.3024, 0.1427, 0.7858], ["Sr", 0.4178, 0.5225, 0.8129], ["O", 0.9195, 0.3089, 0.8602], ["N", 0.7963, 0.7581, 0.7739], ["Ho", 0.1642, 0.8953, 0.7728], ["O", 0.259, 0.1355, 0.6022], ["Ho", 0.2006, 0.7415, 0.7012], ["O", 0.3285, 0.84, 0.7845], ["O", 0.3881, 0.7064, 0.9632], ["Ho", 0.763, 0.278, 0.8277], ["O", 0.3152, 0.9264, 0.727], ["O", 0.0465, 0.0153, 0.9606], ["Ho", 0.2243, 0.6058, 0.7638], ["Ho", 0.8707, 0.9326, 0.7437], ["Ho", 0.4901, 0.9279, 0.7496], ["N", 0.5173, 0.0638, 0.6041], ["Ho", 0.5368, 0.2526, 0.7838], ["O", 0.6871, 0.8176, 0.962], ["Ho", 0.8482, 0.0926, 0.8734], ["O", 0.0748, 0.8856, 0.8129], ["O", 0.9468, 0.1149, 0.7711], ["N", 0.28, 0.8442, 0.659], ["O", 0.8551, 0.1398, 0.601], ["O", 0.0513, 0.6543, 0.781], ["Ho", 0.5396, 0.9136, 0.9438], ["O", 0.704, 0.3018, 0.8948], ["Ho", 0.4936, 0.9381, 0.8176], ["Sr", 0.5111, 0.3729, 0.6959], ["Ho", 0.3296, 0.674, 0.6479], ["O", 0.646, 0.9768, 0.7152], ["Sr", 0.2485, 0.9688, 0.9373], ["O", 0.75, 0.391, 0.9647], ["Sr", 0.8701, 0.4242, 0.6973], ["O", 0.8377, 0.524, 0.8397], ["O", 0.1066, 0.4417, 0.9702], ["O", 0.9934, 0.6887, 0.6901], ["Sr", 0.9734, 0.9807, 0.6187], ["O", 0.1047, 0.5025, 0.656], ["N", 0.6804, 0.9511, 0.9081], ["O", 0.5469, 0.2307, 0.8296], ["O", 0.1595, 0.3574, 0.6028], ["O", 0.4168, 0.1873, 0.6573], ["N", 0.8826, 0.915, 0.6993], ["Sr", 0.5602, 0.3183, 0.9332], ["Sr", 0.2216, 0.2814, 0.934], ["Sr", 0.1532, 0.0366, 0.6992], ["O", 0.476, 0.0522, 0.9637], ["Sr", 0.0103, 0.6597, 0.6378], ["O", 0.6051, 0.0834, 0.7816], ["Ho", 0.9298, 0.492, 0.8773], ["O", 0.2906, 0.5116, 0.9137], ["O", 0.7542, 0.1807, 0.6528], ["Ho", 0.2046, 0.6243, 0.9352], ["Sr", 0.5972, 0.433, 0.8668], ["O", 0.9897, 0.1846, 0.9123], ["O", 0.922, 0.4559, 0.6041], ["O", 0.1482, 0.5863, 0.8667], ["O", 0.7903, 0.11, 0.9641], ["Ho", 0.8459, 0.079, 0.683], ["Ho", 0.6567, 0.0012, 0.6231], ["Sr", 0.8613, 0.3, 0.9329], ["Sr", 0.2507, 0.0929, 0.837], ["O", 0.1146, 0.7544, 0.9638], ["Ho", 0.6138, 0.6705, 0.6281], ["O", 0.9379, 0.2472, 0.7096], ["Sr", 0.6502, 0.3283, 0.6293], ["O", 0.1282, 0.839, 0.6039], ["O", 0.9906, 0.5437, 0.92], ["O", 0.3421, 0.6654, 0.692], ["N", 0.4627, 0.7156, 0.7483], ["O", 0.017, 0.0939, 0.8513], ["Ho", 0.5545, 0.7543, 0.7], ["O", 0.7798, 0.3704, 0.7882], ["Sr", 0.1803, 0.4108, 0.6981], ["Sr", 0.5213, 0.0734, 0.6882], ["Sr", 0.3151, 0.326, 0.6323], ["O", 0.273, 0.2739, 0.7203], ["O", 0.8357, 0.7538, 0.6398]]}, "structure_after_r2scan": {"lattice_angstrom": [[9.567, 5.524, 0.0], [-9.567, 5.524, 0.0], [0.0, 0.0, 49.646]], "sites_fractional": [["Ga", 0.9907, 0.4925, 0.5697], ["Ga", 0.1639, 0.8304, 0.5685], ["Ga", 0.0003, 0.0031, 0.5555], ["Ga", 0.1634, 0.3379, 0.5666], ["Ga", 0.3437, 0.6673, 0.5705], ["Ga", 0.3197, 0.1573, 0.5675], ["Ga", 0.4995, 0.4927, 0.5678], ["Ga", 0.6666, 0.8365, 0.5654], ["Ga", 0.4971, 0.0061, 0.5682], ["Ga", 0.6614, 0.3263, 0.5601], ["Ga", 0.8276, 0.6656, 0.5591], ["Ga", 0.8377, 0.1664, 0.5657], ["N", 0.165, 0.661, 0.5563], ["N", 0.3261, 0.9958, 0.5528], ["N", 0.165, 0.1721, 0.5509], ["N", 0.3374, 0.5, 0.5537], ["N", 0.5002, 0.8382, 0.5535], ["N", 0.4922, 0.3237, 0.5528], ["N", 0.6609, 0.6646, 0.5523], ["N", 0.8315, 0.9991, 0.5502], ["N", 0.6705, 0.1656, 0.5518], ["N", 0.829, 0.4991, 0.5521], ["N", 0.9976, 0.8313, 0.5518], ["N", 0.9971, 0.3356, 0.5523], ["Ga", 0.1675, 0.6651, 0.5156], ["Ga", 0.3329, 0.9995, 0.514], ["Ga", 0.17, 0.1713, 0.512], ["Ga", 0.3339, 0.5012, 0.5144], ["Ga", 0.4982, 0.8338, 0.5143], ["Ga", 0.4973, 0.3322, 0.5131], ["Ga", 0.6634, 0.6663, 0.5127], ["Ga", 0.8304, 0.0001, 0.5116], ["Ga", 0.6667, 0.1643, 0.5127], ["Ga", 0.8346, 0.4989, 0.5122], ["Ga", 0.0019, 0.8323, 0.5115], ["Ga", 0.9999, 0.334, 0.5136], ["N", 0.0, 0.5, 0.5], ["N", 0.1667, 0.8333, 0.5], ["N", 0.0, 0.0, 0.5], ["N", 0.1667, 0.3333, 0.5], ["N", 0.3333, 0.6667, 0.5], ["N", 0.3333, 0.1667, 0.5], ["N", 0.5, 0.5, 0.5], ["N", 0.6667, 0.8333, 0.5], ["N", 0.5, 0.0, 0.5], ["N", 0.6667, 0.3333, 0.5], ["N", 0.8333, 0.6667, 0.5], ["N", 0.8333, 0.1667, 0.5], ["Ga", 0.0, 0.5, 0.4605], ["Ga", 0.1667, 0.8333, 0.4605], ["Ga", 0.0, 0.0, 0.4605], ["Ga", 0.1667, 0.3333, 0.4605], ["Ga", 0.3333, 0.6667, 0.4605], ["Ga", 0.3333, 0.1667, 0.4605], ["Ga", 0.5, 0.5, 0.4605], ["Ga", 0.6667, 0.8333, 0.4605], ["Ga", 0.5, 0.0, 0.4605], ["Ga", 0.6667, 0.3333, 0.4605], ["Ga", 0.8333, 0.6667, 0.4605], ["Ga", 0.8333, 0.1667, 0.4605], ["N", 0.1667, 0.6667, 0.4476], ["N", 0.3333, 1.0, 0.4476], ["N", 0.1667, 0.1667, 0.4476], ["N", 0.3333, 0.5, 0.4476], ["N", 0.5, 0.8333, 0.4476], ["N", 0.5, 0.3333, 0.4476], ["N", 0.6667, 0.6667, 0.4476], ["N", 0.8333, 1.0, 0.4476], ["N", 0.6667, 0.1667, 0.4476], ["N", 0.8333, 0.5, 0.4476], ["N", 0.0, 0.8333, 0.4476], ["N", 1.0, 0.3333, 0.4476], ["Ga", 0.1667, 0.6667, 0.4082], ["Ga", 0.3333, 1.0, 0.4082], ["Ga", 0.1667, 0.1667, 0.4082], ["Ga", 0.3333, 0.5, 0.4082], ["Ga", 0.5, 0.8333, 0.4082], ["Ga", 0.5, 0.3333, 0.4082], ["Ga", 0.6667, 0.6667, 0.4082], ["Ga", 0.8333, 1.0, 0.4082], ["Ga", 0.6667, 0.1667, 0.4082], ["Ga", 0.8333, 0.5, 0.4082], ["Ga", 0.0, 0.8333, 0.4082], ["Ga", 1.0, 0.3333, 0.4082], ["N", 0.0, 0.5, 0.3953], ["N", 0.1667, 0.8333, 0.3953], ["N", 0.0, 0.0, 0.3953], ["N", 0.1667, 0.3333, 0.3953], ["N", 0.3333, 0.6667, 0.3953], ["N", 0.3333, 0.1667, 0.3953], ["N", 0.5, 0.5, 0.3953], ["N", 0.6667, 0.8333, 0.3953], ["N", 0.5, 0.0, 0.3953], ["N", 0.6667, 0.3333, 0.3953], ["N", 0.8333, 0.6667, 0.3953], ["N", 0.8333, 0.1667, 0.3953], ["Ga", 0.0, 0.5, 0.3559], ["Ga", 0.1667, 0.8333, 0.3559], ["Ga", 0.0, 0.0, 0.3559], ["Ga", 0.1667, 0.3333, 0.3559], ["Ga", 0.3333, 0.6667, 0.3559], ["Ga", 0.3333, 0.1667, 0.3559], ["Ga", 0.5, 0.5, 0.3559], ["Ga", 0.6667, 0.8333, 0.3559], ["Ga", 0.5, 0.0, 0.3559], ["Ga", 0.6667, 0.3333, 0.3559], ["Ga", 0.8333, 0.6667, 0.3559], ["Ga", 0.8333, 0.1667, 0.3559], ["N", 0.1667, 0.6667, 0.343], ["N", 0.3333, 1.0, 0.343], ["N", 0.1667, 0.1667, 0.343], ["N", 0.3333, 0.5, 0.343], ["N", 0.5, 0.8333, 0.343], ["N", 0.5, 0.3333, 0.343], ["N", 0.6667, 0.6667, 0.343], ["N", 0.8333, 1.0, 0.343], ["N", 0.6667, 0.1667, 0.343], ["N", 0.8333, 0.5, 0.343], ["N", 0.0, 0.8333, 0.343], ["N", 1.0, 0.3333, 0.343], ["H", 0.3333, 1.0, 0.3225], ["H", 0.1667, 0.1667, 0.3225], ["H", 0.3333, 0.5, 0.3225], ["H", 0.5, 0.8333, 0.3225], ["H", 0.6667, 0.6667, 0.3225], ["H", 0.6667, 0.1667, 0.3225], ["H", 0.8333, 0.5, 0.3225], ["H", 0.0, 0.8333, 0.3225], ["H", 1.0, 0.3333, 0.3225], ["Ga", 0.014, 0.4953, 0.9987], ["Ga", 0.1544, 0.815, 0.9981], ["Ga", 0.0052, 0.0031, 0.9968], ["Ga", 0.1594, 0.3531, 0.9996], ["Ga", 0.3437, 0.6751, 0.9986], ["Ga", 0.3345, 0.1697, 0.005], ["Ga", 0.4883, 0.4864, 0.9973], ["Ga", 0.6694, 0.8328, 0.9981], ["Ga", 0.496, 0.0122, 0.9988], ["Ga", 0.6825, 0.3416, 0.9981], ["Ga", 0.8333, 0.6656, 0.0078], ["Ga", 0.825, 0.156, 0.9998], ["N", 0.1731, 0.6638, 0.0133], ["N", 0.32, 0.9937, 0.0123], ["N", 0.1685, 0.1788, 0.0105], ["N", 0.3348, 0.5042, 0.0127], ["N", 0.5079, 0.846, 0.0119], ["N", 0.5077, 0.3322, 0.0125], ["N", 0.6595, 0.658, 0.0117], ["N", 0.8373, 0.9948, 0.0125], ["N", 0.6657, 0.1702, 0.0128], ["N", 0.8481, 0.5055, 0.0135], ["N", 0.0007, 0.8363, 0.0128], ["N", 0.9869, 0.3223, 0.0148], ["Ga", 0.1676, 0.6658, 0.052], ["Ga", 0.3319, 0.9974, 0.0522], ["Ga", 0.165, 0.1687, 0.0517], ["Ga", 0.3333, 0.501, 0.0518], ["Ga", 0.5011, 0.8354, 0.0512], ["Ga", 0.503, 0.3349, 0.0522], ["Ga", 0.6631, 0.6659, 0.0522], ["Ga", 0.8339, 0.9995, 0.0515], ["Ga", 0.6668, 0.167, 0.0517], ["Ga", 0.8357, 0.4983, 0.0528], ["Ga", 0.0027, 0.8364, 0.0525], ["Ga", 0.9978, 0.3317, 0.0529], ["N", 0.0, 0.5, 0.0652], ["N", 0.1667, 0.8333, 0.0652], ["N", 0.0, 0.0, 0.0652], ["N", 0.1667, 0.3333, 0.0652], ["N", 0.3333, 0.6667, 0.0652], ["N", 0.3333, 0.1667, 0.0652], ["N", 0.5, 0.5, 0.0652], ["N", 0.6667, 0.8333, 0.0652], ["N", 0.5, 0.0, 0.0652], ["N", 0.6667, 0.3333, 0.0652], ["N", 0.8333, 0.6667, 0.0652], ["N", 0.8333, 0.1667, 0.0652], ["Ga", 0.0, 0.5, 0.1046], ["Ga", 0.1667, 0.8333, 0.1046], ["Ga", 0.0, 0.0, 0.1046], ["Ga", 0.1667, 0.3333, 0.1046], ["Ga", 0.3333, 0.6667, 0.1046], ["Ga", 0.3333, 0.1667, 0.1046], ["Ga", 0.5, 0.5, 0.1046], ["Ga", 0.6667, 0.8333, 0.1046], ["Ga", 0.5, 0.0, 0.1046], ["Ga", 0.6667, 0.3333, 0.1046], ["Ga", 0.8333, 0.6667, 0.1046], ["Ga", 0.8333, 0.1667, 0.1046], ["N", 0.1667, 0.6667, 0.1175], ["N", 0.3333, 1.0, 0.1175], ["N", 0.1667, 0.1667, 0.1175], ["N", 0.3333, 0.5, 0.1175], ["N", 0.5, 0.8333, 0.1175], ["N", 0.5, 0.3333, 0.1175], ["N", 0.6667, 0.6667, 0.1175], ["N", 0.8333, 1.0, 0.1175], ["N", 0.6667, 0.1667, 0.1175], ["N", 0.8333, 0.5, 0.1175], ["N", 0.0, 0.8333, 0.1175], ["N", 1.0, 0.3333, 0.1175], ["Ga", 0.1667, 0.6667, 0.1569], ["Ga", 0.3333, 1.0, 0.1569], ["Ga", 0.1667, 0.1667, 0.1569], ["Ga", 0.3333, 0.5, 0.1569], ["Ga", 0.5, 0.8333, 0.1569], ["Ga", 0.5, 0.3333, 0.1569], ["Ga", 0.6667, 0.6667, 0.1569], ["Ga", 0.8333, 1.0, 0.1569], ["Ga", 0.6667, 0.1667, 0.1569], ["Ga", 0.8333, 0.5, 0.1569], ["Ga", 0.0, 0.8333, 0.1569], ["Ga", 1.0, 0.3333, 0.1569], ["N", 0.0, 0.5, 0.1698], ["N", 0.1667, 0.8333, 0.1698], ["N", 0.0, 0.0, 0.1698], ["N", 0.1667, 0.3333, 0.1698], ["N", 0.3333, 0.6667, 0.1698], ["N", 0.3333, 0.1667, 0.1698], ["N", 0.5, 0.5, 0.1698], ["N", 0.6667, 0.8333, 0.1698], ["N", 0.5, 0.0, 0.1698], ["N", 0.6667, 0.3333, 0.1698], ["N", 0.8333, 0.6667, 0.1698], ["N", 0.8333, 0.1667, 0.1698], ["Ga", 0.0, 0.5, 0.2093], ["Ga", 0.1667, 0.8333, 0.2093], ["Ga", 0.0, 0.0, 0.2093], ["Ga", 0.1667, 0.3333, 0.2093], ["Ga", 0.3333, 0.6667, 0.2093], ["Ga", 0.3333, 0.1667, 0.2093], ["Ga", 0.5, 0.5, 0.2093], ["Ga", 0.6667, 0.8333, 0.2093], ["Ga", 0.5, 0.0, 0.2093], ["Ga", 0.6667, 0.3333, 0.2093], ["Ga", 0.8333, 0.6667, 0.2093], ["Ga", 0.8333, 0.1667, 0.2093], ["N", 0.1667, 0.6667, 0.2222], ["N", 0.3333, 1.0, 0.2222], ["N", 0.1667, 0.1667, 0.2222], ["N", 0.3333, 0.5, 0.2222], ["N", 0.5, 0.8333, 0.2222], ["N", 0.5, 0.3333, 0.2222], ["N", 0.6667, 0.6667, 0.2222], ["N", 0.8333, 1.0, 0.2222], ["N", 0.6667, 0.1667, 0.2222], ["N", 0.8333, 0.5, 0.2222], ["N", 0.0, 0.8333, 0.2222], ["N", 1.0, 0.3333, 0.2222], ["H", 0.3333, 1.0, 0.2427], ["H", 0.1667, 0.1667, 0.2427], ["H", 0.3333, 0.5, 0.2427], ["H", 0.5, 0.8333, 0.2427], ["H", 0.6667, 0.6667, 0.2427], ["H", 0.6667, 0.1667, 0.2427], ["H", 0.8333, 0.5, 0.2427], ["H", 0.0, 0.8333, 0.2427], ["H", 1.0, 0.3333, 0.2427], ["Ho", 0.6098, 0.6239, 0.7556], ["O", 0.5418, 0.4794, 0.6029], ["Sr", 0.8643, 0.6256, 0.9387], ["O", 0.4036, 0.6818, 0.6053], ["O", 0.3281, 0.1748, 0.9152], ["Ho", 0.8135, 0.7074, 0.6822], ["Ho", 0.8443, 0.5824, 0.7933], ["O", 0.4389, 0.4268, 0.9628], ["O", 0.3638, 0.905, 0.8472], ["O", 0.5893, 0.8373, 0.6546], ["O", 0.6817, 0.0288, 0.841], ["O", 0.1099, 0.9925, 0.7402], ["Sr", 0.5338, 0.0742, 0.8784], ["O", 0.4502, 0.6967, 0.8284], ["O", 0.6038, 0.2804, 0.7273], ["Sr", 0.5231, 0.6236, 0.9307], ["Sr", 0.9216, 0.9547, 0.8109], ["O", 0.6651, 0.5515, 0.9109], ["O", 0.6412, 0.6234, 0.7129], ["O", 0.7276, 0.4737, 0.6704], ["O", 0.2161, 0.4136, 0.7741], ["O", 0.11, 0.5579, 0.7278], ["Sr", 0.1542, 0.339, 0.8658], ["Sr", 0.142, 0.7275, 0.8279], ["O", 0.3423, 0.8298, 0.917], ["Ho", 0.322, 0.008, 0.6271], ["O", 0.4547, 0.5415, 0.6588], ["Sr", 0.3731, 0.7094, 0.8734], ["O", 0.5869, 0.4598, 0.7825], ["O", 0.0337, 0.1748, 0.6551], ["O", 0.7127, 0.8556, 0.6008], ["Ho", 0.8503, 0.0027, 0.937], ["Sr", 0.8897, 0.259, 0.7578], ["Ho", 0.9836, 0.3175, 0.6301], ["O", 0.3629, 0.3564, 0.8473], ["Ho", 0.2006, 0.2161, 0.7569], ["O", 0.3337, 0.1521, 0.779], ["Sr", 0.4044, 0.487, 0.8083], ["O", 0.8969, 0.2867, 0.8555], ["N", 0.8156, 0.7552, 0.7729], ["Ho", 0.1864, 0.901, 0.7705], ["O", 0.2548, 0.1352, 0.6018], ["Ho", 0.2027, 0.7508, 0.7019], ["O", 0.342, 0.8386, 0.7833], ["O", 0.3793, 0.7032, 0.9627], ["Ho", 0.7401, 0.2338, 0.8219], ["O", 0.3326, 0.9234, 0.7286], ["O", 0.0348, 0.0108, 0.9602], ["Ho", 0.2358, 0.6133, 0.7631], ["Ho", 0.8966, 0.9245, 0.7426], ["Ho", 0.5088, 0.9317, 0.7505], ["N", 0.5148, 0.0625, 0.604], ["Ho", 0.5624, 0.2617, 0.7694], ["O", 0.679, 0.8226, 0.9615], ["Ho", 0.8394, 0.0812, 0.8724], ["O", 0.1131, 0.9165, 0.8098], ["O", 0.9727, 0.1057, 0.769], ["N", 0.2792, 0.8521, 0.6594], ["O", 0.8526, 0.1382, 0.6013], ["O", 0.0624, 0.6588, 0.7809], ["Ho", 0.5281, 0.9079, 0.9423], ["O", 0.705, 0.3068, 0.8962], ["Ho", 0.4961, 0.8966, 0.8164], ["Sr", 0.4989, 0.3917, 0.6935], ["Ho", 0.336, 0.6874, 0.6486], ["O", 0.6303, 0.9818, 0.7113], ["Sr", 0.2382, 0.9622, 0.936], ["O", 0.7459, 0.3993, 0.964], ["Sr", 0.8543, 0.4455, 0.7075], ["O", 0.8541, 0.5515, 0.8383], ["O", 0.1032, 0.4422, 0.9696], ["O", 0.9935, 0.6988, 0.6906], ["Sr", 0.9628, 0.9805, 0.6215], ["O", 0.1164, 0.509, 0.6529], ["N", 0.6727, 0.9498, 0.908], ["O", 0.5636, 0.2267, 0.8381], ["O", 0.1492, 0.3496, 0.6022], ["O", 0.4116, 0.1921, 0.6561], ["N", 0.8754, 0.9223, 0.6975], ["Sr", 0.5523, 0.3179, 0.9319], ["Sr", 0.2097, 0.2833, 0.9333], ["Sr", 0.1391, 0.0509, 0.6922], ["O", 0.4719, 0.0484, 0.9631], ["Sr", 0.0139, 0.6596, 0.639], ["O", 0.6262, 0.0848, 0.784], ["Ho", 0.9229, 0.4745, 0.8726], ["O", 0.2863, 0.5132, 0.9116], ["O", 0.754, 0.1794, 0.6514], ["Ho", 0.1973, 0.6185, 0.9342], ["Sr", 0.6004, 0.433, 0.864], ["O", 0.9788, 0.1846, 0.9112], ["O", 0.9177, 0.4533, 0.604], ["O", 0.1361, 0.563, 0.8618], ["O", 0.796, 0.1202, 0.9638], ["Ho", 0.8292, 0.0874, 0.6851], ["Ho", 0.6544, 0.0024, 0.6237], ["Sr", 0.8577, 0.3048, 0.9314], ["Sr", 0.3049, 0.1197, 0.8312], ["O", 0.1035, 0.7467, 0.9637], ["Ho", 0.6074, 0.6711, 0.6282], ["O", 0.9197, 0.2622, 0.7104], ["Sr", 0.6532, 0.3317, 0.6324], ["O", 0.131, 0.8379, 0.604], ["O", 0.9921, 0.5463, 0.9158], ["O", 0.3397, 0.6689, 0.6919], ["N", 0.4778, 0.7214, 0.7481], ["O", 0.0053, 0.0815, 0.8524], ["Ho", 0.5527, 0.7592, 0.7006], ["O", 0.7865, 0.3674, 0.7848], ["Sr", 0.1662, 0.417, 0.6968], ["Sr", 0.4976, 0.0805, 0.6916], ["Sr", 0.3114, 0.3317, 0.6317], ["O", 0.2612, 0.275, 0.7155], ["O", 0.8285, 0.745, 0.6388]]}, "definitions": "The barrier for holes is the channel's valence edge less the insulator's, and that for electrons is the insulator's conduction edge less the channel's. By our own rule, the glass's valence edge passes over one filled level for every 20 anions, which in oxides usually puts it 0.2 to 0.7 eV under the highest, and with nitrogen can put it further. Its conduction edge passes over up to as many empty levels that are spread over fewer than ten atoms.", "run_times": ["r²SCAN and HSE06 on the channel's crystal in our DFT code (4 atoms): 11 s on 16 vCPUs (Intel Xeon).", "melt, quench and vibrations of the glass with PET-MAD, 6 runs (101 atoms): 872 to 2,084 s each on 4 vCPUs (AMD EPYC, Intel Xeon).", "r²SCAN relaxation of the glass in our DFT code, 6 runs (101 atoms): 338 to 835 s each on 16 vCPUs (AMD EPYC, Intel Xeon).", "levels of the glass in our DFT code, once with HSE06 and twice with dielectric-dependent PBE0, 6 runs (101 atoms): 311 to 2,455 s each on 16 vCPUs (AMD EPYC, Intel Xeon).", "melt and quench of the insulator on the channel with PET-MAD, 10 runs (282 atoms): 1,030 to 6,044 s each on 16 vCPUs (AMD EPYC, Intel Xeon).", "r²SCAN relaxation of the stack in our DFT code, 10 runs (372 atoms): 423 to 3,792 s each on 16 vCPUs (AMD EPYC, Intel Xeon)."]}